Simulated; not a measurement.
{"formula": "ZrIn", "space_group": "I4_1/amd", "property": "electric field gradients and quadrupole couplings", "method": {"name": "r²SCAN", "program": "dft", "known_error": "In our tests on 74 crystals, 83 quadrupole couplings of various elements lay typically 10% from the measured ones, and within 25% four times in five, though small ones can be far off."}, "notes": ["The gradients are for atoms at rest. Vzz is the tensor's principal value of largest size. A coupling is the size of eQVzz/h, for the isotope's tabulated quadrupole moment Q (Stone, IAEA, INDC(NDS)-0833, 2021).", "Spin–orbit coupling is left out, which can move the gradients at and beside In. In our tests it moved some heavy elements' by next to nothing, and Bi's in Bi₂Se₃ by over half."], "caution": "Some of these results are doubtful; see the notes after them.", "values": {"sites": {"Zr": {"Vzz_1e21_V_per_m2": -5.75, "asymmetry": 0.0, "isotope": "91Zr", "quadrupole_coupling_size_MHz": 24.5, "highest_NQR_line_MHz": 7.34}, "In": {"Vzz_1e21_V_per_m2": 13.6, "asymmetry": 0.0, "Vzz_axis": "along c", "isotope": "115In", "quadrupole_coupling_size_MHz": 253, "highest_NQR_line_MHz": 42.2}}}, "structure": {"origin_choice": 2, "cell": {"a": 4.256, "c": 9.925}, "sites": [["Zr", "4a", 0, 0.75, 0.125], ["In", "4b", 0, 0.25, 0.375]], "relaxed_in": "r²SCAN", "starting_structure": "a calculated one from the Alexandria database"}, "ground_state": {"method": "r²SCAN", "program": "dft", "energy_above_hull_meV_per_atom": 43, "magnetic_order": "none"}, "notes_on_the_results": {"notes": ["By Löwdin's projections, In's p orbital along the axis of Vzz holds 0.68 electrons, and the two across it 0.85 each on average. These counts move charge from anions to cations, so they compare only between sites with like neighbours, and to about 0.03 electron. In our tests an imbalance of under 0.2 electron followed the gradient poorly.", "At Zr, a coarser mesh of k-points may change the gradient by up to a quarter, or by 0.04 × 10²¹ V/m² where it is small.", "The remaining notes are on the crystal's structure and ground state.", "The crystal lies 43 meV per atom above another structure of this formula, one from the Materials Project in space group P4/mmm."]}, "run_times": {"this_property": ["r²SCAN single point with electric field gradients (4 atoms, 12,348 k-points): 14 s on 16 vCPUs (AMD EPYC).", "r²SCAN single point with electric field gradients (4 atoms, 4,500 k-points): 20 s on 4 vCPUs (AMD EPYC).", "r²SCAN single point (4 atoms, 3,087 k-points): 18 s on 4 vCPUs (AMD EPYC).", "Together these used 6.3 vCPU-minutes."]}}